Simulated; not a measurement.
{"formula": "HgVSbCl6", "space_group": "P312", "property": "magnetic ground state among collinear orders", "method": {"name": "r²SCAN+U+rVV10 (U = 1 eV on V)", "program": "dft", "known_error": "On oxides and halides with a U in our tests, it told rightly whether a magnet has a net moment or is an antiferromagnet in 158 of 184, missed measured ordered moments by 0.3 μB on average, and gave an order to 10 of 11 that really have none. Its competing phases and elements may have used any of our builds. Put on one zero, their energies agreed within 0.13 meV per atom in nine of ten, but about one magnetic run in fifty ended in another state."}, "notes": ["The moments are spins alone, and a site's is that within a sphere whose radius is about 0.4 of its atom's shortest bond.", "The values with spin–orbit coupling rest on a further run, with no atom moved and the spins started along c. All the others leave it out.", "In our tests on five chlorides and bromides, the gap in r²SCAN with a U was up to 1.5 eV too narrow."], "caution": "Some of these results are doubtful; see the notes after them.", "structure": {"cell": {"a": 6.466, "c": 8.277}, "sites": [["Hg", "1a", 0, 0, 0], ["V", "1d", "1/3", "2/3", 0.5], ["Sb", "1f", "2/3", "1/3", 0.5], ["Cl", "6l", 0.0295, 0.3678, 0.6696]], "relaxed_in": "r²SCAN+U+rVV10 (U = 1 eV on V)", "starting_structure": "a calculated one from the Alexandria database"}, "values": {"magnetic_order": "ferromagnetic", "kind_of_order_is_decided_in_this_method": false, "net_moment_μB_per_formula_unit": 2.0, "magnetisation_T": 0.078, "site_moments_μB": {"V": 1.8}, "with_spin_orbit": {"sizes_of_spin_moments_μB": {"V": 1.79}, "net_spin_moment_μB_per_formula_unit": 2.0}, "without_it_on_the_same_k_points": {"sizes_of_spin_moments_μB": {"V": 1.8}, "net_spin_moment_μB_per_formula_unit": 2.0}, "list_of_orders": [{"order": "spins opposed in none of the V–V pairs at 6.47 Å and all at 8.28 Å", "energy_meV_per_magnetic_atom": -0.1}, {"order": "spins opposed in none of the V–V pairs at 6.47 Å and half at 8.28 Å", "energy_meV_per_magnetic_atom": -0.1}, {"order": "parallel spins", "energy_meV_per_magnetic_atom": 0}, {"order": "spins opposed in 2/3 of the V–V pairs at 6.47 Å and all at 8.28 Å", "energy_meV_per_magnetic_atom": 4.5}]}, "ground_state": {"method": "r²SCAN+U+rVV10", "program": "dft", "energy_above_hull_meV_per_atom": 150}, "notes_on_the_results": {"notes": ["By their coarse meshes of k-points, the list's energies can be several meV off.", "The crystal's strongest bonds, judged by their lengths, formed layers before its relaxation, and now form a three-dimensional network.", "The magnetic order is undecided, since the lowest states are too close to rank with confidence. One of them has opposed spins and no net moment, and the values are for another.", "No state is clearly lower than this one, of those found from 11 collinear starts. The list's distances and energies, per V, are from rougher runs with fewer k-points, on the structure relaxed from parallel spins. With the full k-points, and relaxed only where that promised a gain, the best other state lies 0.1 meV per V lower. That is so slight that parallel spins are shown by convention. The list leaves out further states, from +4.5 up.", "The electrons with a U may settle in several states, and this is the lowest that a search found in this cell."]}}